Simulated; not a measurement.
{"formula": "K4Nb6O17", "space_group": "Pna2_1", "property": "a calculation that gave no result", "of": "relaxed structure and ground state", "method": {"name": "PBE", "program": "VASP 6.6.1", "in_general": "The crystal is relaxed with density functional theory in VASP, a plane-wave PAW code, using PBE, a GGA functional, with spin. DFT starts from a learned potential's guess (PET-MAD or PET-OMat) where that lies near the starting structure, and from the starting structure too where the guess goes far. A few collinear magnetic orders are tried wherever a moment survives, and the relaxation keeps the starting symmetry unless such an order lowers it. All this is at 0 K, for perfectly ordered crystals, without zero-point energy, spin–orbit coupling, a Hubbard U or long-range dispersion forces. VASP gives the energies, forces and stresses, and our own optimiser moves the atoms and the cell, with the stress corrected for the finite cutoff."}, "notes": ["Its times may leave out other runs that it had begun."], "structure": {"relaxed_in": null, "starting_structure": "a measured one from the Crystallography Open Database", "before_relaxation": {"space_group": "Pna2_1", "cell": {"a": 33.21, "b": 6.46, "c": 7.83}, "sites": [["K", "4a", 0.0214, 0.2052, 0], ["K", "4a", 0.0819, 0.6661, 0.0043], ["K", "4a", 0.2177, 0.3547, 0.0033], ["K", "4a", 0.2209, 0.3489, 0.5058], ["Nb", "4a", 0.0499, 0.3198, 0.4928], ["Nb", "4a", 0.0954, 0.8631, 0.4925], ["Nb", "4a", 0.1252, 0.2442, 0.7553], ["Nb", "4a", 0.1272, 0.2325, 0.2395], ["Nb", "4a", 0.1741, 0.7941, 0.2464], ["Nb", "4a", 0.1741, 0.7983, 0.7542], ["O", "4a", 0.004, 0.6252, 0.9784], ["O", "4a", 0.0426, 0.017, 0.5188], ["O", "4a", 0.0683, 0.29, 0.24], ["O", "4a", 0.068, 0.3289, 0.7314], ["O", "4a", 0.0737, 0.6126, 0.4762], ["O", "4a", 0.1026, 0.9271, 0.2657], ["O", "4a", 0.1099, 0.9082, 0.7353], ["O", "4a", 0.1169, 0.2186, 0.9975], ["O", "4a", 0.1209, 0.1888, 0.4943], ["O", "4a", 0.1445, 0.5024, 0.7411], ["O", "4a", 0.1536, 0.4838, 0.2353], ["O", "4a", 0.1561, 0.777, 0.5152], ["O", "4a", 0.1676, 0.7673, 0.0042], ["O", "4a", 0.1783, 0.0952, 0.7489], ["O", "4a", 0.1902, 0.0843, 0.2451], ["O", "4a", 0.2219, 0.7217, 0.7111], ["O", "4a", 0.2279, 0.7214, 0.268]]}}, "notes_on_the_results": {"notes": ["It was stopped before it finished."]}, "run_times": {"this_calculation": ["The learned potential PET-MAD, first guess at the structure, which DFT may not use (108 atoms): 39 s on 4 vCPUs (AMD EPYC).", "VASP, PBE single point, 2 runs (108 atoms, 9 k-points, spin-polarised, light settings): 2.1 to 2.6 h each on 32 vCPUs (AMD EPYC).", "The learned potential PET-OMat, finite-difference Hessian to precondition DFT's relaxation, 3 runs (108 atoms): 45 to 53 s each on 4 vCPUs, summing to 2.4 min.", "VASP, PBE relaxation, 3 runs (108 atoms): from 3.3 h (18 k-points, 2 steps) to 9.4 h (9 k-points, 10 steps) on 32 vCPUs, summing to 22 h.", "VASP, PBE single point with band energies, unfinished, 2 runs (108 atoms): 10 h (12 k-points) and 10 h (18 k-points) on 32 vCPUs (Intel Xeon).", "Together these used 1483 vCPU-hours."]}}